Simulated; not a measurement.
{"formula": "Y5Zr", "space_group": "Amm2", "property": "a calculation that gave no result", "of": {"calculation": "magnetocrystalline anisotropy", "settings": {"functional": "r2SCAN", "self-consistent": false}}, "method": {"name": "magnetocrystalline anisotropy, for the crystal as relaxed in r²SCAN", "program": "dft"}, "caution": "The crystal's structure or ground state is in some doubt; see the notes after the results.", "structure": {"cell": {"a": 5.675, "b": 3.572, "c": 18.592}, "sites": [["Y", "2a", 0, 0, 0], ["Y", "2a", 0, 0, 0.3286], ["Y", "2a", 0, 0, 0.6592], ["Y", "2b", 0.5, 0, 0.213], ["Y", "2b", 0.5, 0, 0.8914], ["Zr", "2b", 0.5, 0, 0.5518]], "relaxed_in": "r²SCAN", "starting_structure": "a calculated one from the Alexandria database"}, "ground_state": {"method": "r²SCAN", "program": "dft", "energy_above_hull_meV_per_atom": 85, "magnetic_order": "ferromagnetic", "kind_of_order_is_decided_in_this_method": false}, "notes_on_the_results": {"notes": ["The anisotropy is not settled, since the spins' response to spin–orbit coupling could not be solved.", "The remaining notes are on the crystal's structure and ground state.", "Another structure of this formula, one from Alexandria in space group Cm, lies 12 meV per atom below the crystal.", "The magnetic order is undecided, since the lowest states are too close to rank with confidence. DFT often gives a metal weak moments that the real one lacks, so this one's may not be real."]}, "run_times": {"this_calculation": ["r²SCAN single point with force-theorem magnetic anisotropy, stopped by an error, 2 runs (6 atoms, 288 k-points, spin-polarised): 89 s to 3.6 min each on 16 vCPUs."]}}